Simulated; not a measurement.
{"formula": "Ba3InRhO6", "space_group": "R-3c", "property": "large polarons", "method": {"name": "r²SCAN, by Fröhlich's model and Feynman's solution of it, from the band masses, the Born charges and the vibrations at Γ", "program": "dft", "known_error": "In our tests on six simple semiconductors and halides, the electrons' coupling lay within 20% of the value that follows from measurements in five (listed by Devreese, arXiv:cond-mat/0004497) and was half of it in CuCl (whose measured phonon we took from memory), and holes, edges of d or f bands and compounds of Pb, Bi or Po weren't tested."}, "notes": ["Spin–orbit coupling is left out. Where an edge is made of the levels of In, other than s levels, it can change that carrier's mass severalfold, and the other values change with the mass.", "Masses are in electron masses, at the polar phonons' energy from each band edge, and α is the Fröhlich coupling. The model leaves out short-range forces, which can trap a carrier whatever its α.", "Here k is in the reciprocal vectors of the cell that is given.", "The remaining notes are on the crystal's structure and ground state.", "The gap of an oxide of Zn, Cd, In or tetravalent Sn in r²SCAN is often half the real one."], "structure": {"cell": {"a": 10.16, "c": 11.635}, "sites": [["Ba", "18e", 0.3678, 0, 0.25], ["In", "6a", 0, 0, 0.25], ["Rh", "6b", 0, 0, 0], ["O", "36f", 0.018, 0.1647, 0.3843]], "relaxed_in": "r²SCAN", "starting_structure": "a guess, made by putting other elements into another crystal's structure, and relaxing or resizing it with learned potentials"}, "values": {"electron_frohlich_coupling": 1.7, "electron_polaron_binding_meV": 80, "electron_polaron_mass_m_e": 0.67, "hole_frohlich_coupling": 5.02, "hole_polaron_binding_meV": 249, "hole_polaron_mass_m_e": null, "mean_longitudinal_polar_phonon_meV": 46}, "ground_state": {"method": "r²SCAN", "program": "dft", "energy_above_hull_meV_per_atom": 0, "magnetic_order": "none"}, "notes_on_the_results": {"notes": ["ε∞ is 4.84 and ε₀ is 14.5, and 1/ε∞ − 1/ε₀, as a mean over directions, is 0.138. The longitudinal polar modes that screen most lie between 24 and 70 meV.", "Electrons, at Γ: the conductivity mass is 0.49, and α uses ⟨√m⟩² = 0.48. Summed over the polar modes, α is 1.70, and with a mean phonon of 46 meV the length √(ħ/2mω) is 13.2 Å. The polaron is bound by 79.9 meV, and its mass is 0.67.", "Holes, at the zone-boundary point k = (0.5, 0.5, 0): the conductivity mass is 3.7, and α uses ⟨√m⟩² = 4.1. Summed over the polar modes, α is 5.02, and with a mean phonon of 46 meV the length √(ħ/2mω) is 4.5 Å. The polaron is bound by 249 meV, and its mass is 21. With the band's anisotropy, the coupling adds to the polaron's mass, to first order, as α = 6.54 would in a round band. By direction and band, the masses run from about 1.4 to 17 or more, so one mass stands for them only roughly. The polaron's mass counts as no value, since at so strong a coupling it rises steeply with any error in α, and the carrier may trap itself.", "Each band within 0.12 eV of an edge is calculated out to 0.4 Å⁻¹ from it, and interpolated smoothly between the calculated directions. The conductivity mass is from the carriers' mean squared speed in those bands, by Boltzmann's weights. Their kT is set to two fifths of the phonons' energy, so that a parabolic band's current would be carried at that energy.", "For the coupling and the range of masses, a band is taken as a parabola in each direction, which understates α and the polaron's mass where it flattens further out. Where it doesn't reach the phonons' energy, the parabola is fitted where it comes nearest to that, and is rough. In the coupling, a split-off band counts by its Boltzmann factor at 300 K, or is left out if it's over 0.04 eV away and flat in some direction. A polaron's mass is the conductivity mass times the factor that Feynman's whole solution gives for the ellipsoid that best fits its band."]}, "run_times": {"this_property": ["r²SCAN DFPT Γ-point phonons, permittivity and Born charges with their ground state (22 atoms, 54 k-points, further k-points of its own for the field's response): 50 s on 16 vCPUs (AMD EPYC).", "r²SCAN single point with band energies, 2 runs (22 atoms, 32 k-points): 12 s (bands at 56 k-points) and 17 s (bands at 105 k-points) on 16 vCPUs (AMD EPYC).", "Together these used 21 vCPU-minutes."]}}